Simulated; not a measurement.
{"formula": "C20H10F2N2O2", "space_group": "P2_1/c", "property": "orbital make-up of the electronic states", "method": {"name": "r²SCAN+rVV10, with Löwdin's projections of the states", "program": "our DFT code", "known_error": "In our tests on 61 crystals, our DFT code and VASP agreed within 0.05 eV on a centre and 1 point on a share nine times in ten, but another choice of orbitals often changes a share by 10 to 60% of itself, and typically moves a centre by 0.1 eV, or by 0.3 for an early metal's d and 0.7 for a metal's p."}, "notes": ["Our DFT code projects the states on free atoms' orbitals, made orthogonal by Löwdin's method, and our own script averages over energy, so counts and shares are approximate.", "A shell's centre is the mean energy of the middle 80% of its filled states, over all its element's atoms, and its marks are the means around their 10% and 90% points. Its count includes its share of the bonds, so a formally empty shell has one too.", "Energies are from the valence-band top, and states are counted down to −12 eV. A shell may have gaps between its marks, so its centre is a mean and needn't be a level. Weight in a distant band can pull a mark far out, and the centre too.", "The shares of the highest filled and the lowest empty state are means over any states that are degenerate with them. Those within 0.3 eV can differ, since a flatter band nearby can outweigh that state.", "The rest of the states lies in shells that aren't named, such as most elements' outer s, or in no orbital, as between the atoms."], "caution": "Some of these results are doubtful; see the notes after them.", "values": {"filled_shells": {"C 2p": {"electrons_per_atom": 2.6, "centre_eV": -5.68, "lower_mark_eV": -10.1, "upper_mark_eV": -1.6}, "H 1s": {"electrons_per_atom": 0.6, "centre_eV": -6.82, "lower_mark_eV": -10.7, "upper_mark_eV": -4.2}, "O 2p": {"electrons_per_atom": 4.6, "centre_eV": -3.7, "lower_mark_eV": -7.3, "upper_mark_eV": -1.4}, "N 2p": {"electrons_per_atom": 3.5, "centre_eV": -6.65, "lower_mark_eV": -10.7, "upper_mark_eV": -1.3}, "F 2p": {"electrons_per_atom": 5.2, "centre_eV": -6.98, "lower_mark_eV": -10.2, "upper_mark_eV": -4.3}}, "shares_within_0.3_eV_of_the_valence_band_top_percent": {"C 2p": 64, "N 2p": 26, "O 2p": 7, "F 2p": 2, "the rest": 1}, "shares_within_0.3_eV_of_the_conduction_band_bottom_percent": {"C 2p": 75, "O 2p": 17, "N 2p": 4, "the rest": 4}, "shares_of_the_highest_filled_state_percent": {"C 2p": 66, "N 2p": 24, "O 2p": 6, "F 2p": 3, "the rest": 1}, "shares_of_the_lowest_empty_state_percent": {"C 2p": 74, "O 2p": 20, "N 2p": 3, "the rest": 3}}, "structure": {"cell": {"a": 13.835, "b": 3.675, "c": 13.274, "beta": 98.7}, "sites": [["C", "4e", 0.0138, 0.084, 0.4002], ["C", "4e", 0.0743, 0.0641, 0.5816], ["C", "4e", 0.0886, 0.1503, 0.4806], ["C", "4e", 0.1517, 0.3654, 0.1674], ["C", "4e", 0.2385, 0.184, 0.1428], ["C", "4e", 0.2474, 0.1124, 0.0399], ["C", "4e", 0.3133, 0.4212, 0.7206], ["C", "4e", 0.3344, 0.5537, 0.5209], ["C", "4e", 0.3962, 0.5905, 0.6987], ["C", "4e", 0.4077, 0.6536, 0.5969], ["H", "4e", 0.0234, 0.3508, 0.8228], ["H", "4e", 0.1812, 0.1357, 0.8883], ["H", "4e", 0.3033, 0.3686, 0.7984], ["H", "4e", 0.4524, 0.8215, 0.2594], ["H", "4e", 0.4727, 0.7844, 0.5772], ["O", "4e", 0.1425, 0.0444, 0.7556], ["N", "4e", 0.1755, 0.2012, 0.9624], ["F", "4e", 0.3434, 0.6205, 0.4224]], "relaxed_in": "r²SCAN+rVV10", "starting_structure": "a measured one from the Crystallography Open Database"}, "ground_state": {"method": "r²SCAN+rVV10", "program": "our DFT code", "energy_above_hull_meV_per_atom": 248, "magnetic_order": "none"}, "notes_on_the_results": {"notes": ["What a shell has below the lowest energy that is counted, as in the 2s bands of N, O and F, is left out, so its count can be short. That limit may run through a band here, so the marks and centres of C 2p, H 1s, N 2p and F 2p may depend on it.", "The remaining notes are on the crystal's structure and ground state.", "The crystal's relaxation moved far from the starting structure.", "Its volume ends 7% smaller than in the measured structure from which it began. The calculation leaves out thermal and zero-point expansion.", "In our tests on crystals of molecules, so narrow a gap in r²SCAN+rVV10 was typically 25 to 40% narrower than HSE06's, which may itself be too narrow."]}, "run_times": {"this_property": ["Our DFT code, r²SCAN+rVV10 single point with density of states (72 atoms, 63 k-points, 300-point k-mesh for the density of states): 3.1 min on 16 vCPUs (Intel Xeon)."]}}